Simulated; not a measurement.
{"formula": "ScTi2InC", "space_group": "P4/mmm", "property": "orbital make-up of the electronic states", "method": {"name": "r²SCAN, with Löwdin's projections of the states", "program": "our DFT code", "known_error": "In our tests on 61 crystals, our DFT code and VASP agreed within 0.05 eV on a centre and 1 point on a share nine times in ten, but another choice of orbitals often changes a share by 10 to 60% of itself, and typically moves a centre by 0.1 eV, or by 0.3 for an early metal's d and 0.7 for a metal's p."}, "notes": ["Our DFT code projects the states on free atoms' orbitals, made orthogonal by Löwdin's method, and our own script averages over energy, so counts and shares are approximate.", "A shell's centre is the mean energy of the middle 80% of its filled states, over all its element's atoms, and its marks are the means around their 10% and 90% points. Its count includes its share of the bonds, so a formally empty shell has one too.", "Energies are from the Fermi level, and states are counted down to −17 eV. A shell may have gaps between its marks, so its centre is a mean and needn't be a level. Weight in a distant band can pull a mark far out, and the centre too.", "Densities of states are of both spins, and are converged to about 5%, except beside narrow peaks and in dips. Those at the Fermi level are averaged over about 0.1 eV, so beside a steep edge they take in its tail.", "The rest of the states lies in shells that aren't named, such as most elements' outer s, or in no orbital, as between the atoms. Most metals' empty p shells aren't projected on, so their neighbours' counts and shares take in part of that weight.", "The d shell of Sc is wide enough to take in part of the neighbours' states, so its weight in the filled states and at the Fermi level can be too high.", "These states are calculated without spin–orbit coupling, which would split In 5p."], "caution": "The crystal's structure or ground state is in some doubt; see the notes after the results.", "structure": {"cell": {"a": 4.263, "c": 4.479}, "sites": [["Sc", "1a", 0, 0, 0], ["Ti", "2e", 0, 0.5, 0.5], ["In", "1c", 0.5, 0.5, 0], ["C", "1b", 0, 0, 0.5]], "relaxed_in": "r²SCAN", "starting_structure": "a calculated one from the Alexandria database"}, "values": {"filled_shells": {"Sc 3d": {"electrons_per_atom": 1.9, "centre_eV": -2.34, "lower_mark_eV": null, "upper_mark_eV": -0.4}, "Ti 3d": {"electrons_per_atom": 2.8, "centre_eV": -1.97, "lower_mark_eV": -5.4, "upper_mark_eV": -0.3}, "In 5s": {"electrons_per_atom": 1.2, "centre_eV": -6.37, "lower_mark_eV": -7.1, "upper_mark_eV": -4.2}, "In 5p": {"electrons_per_atom": 2.7, "centre_eV": -2.26, "lower_mark_eV": -4.6, "upper_mark_eV": -1.4}, "C 2p": {"electrons_per_atom": 3.5, "centre_eV": -3.38, "lower_mark_eV": -4.8, "upper_mark_eV": -2.2}}, "states_at_the_fermi_level_per_eV_per_atom": 0.49, "mean_states_per_eV_per_atom_in_ranges_from_the_fermi_level": {"−1.5 to 0 eV": 0.5, "−0.3 to 0 eV": 0.52, "0 to 0.3 eV": 0.57, "0 to 1.5 eV": 0.92}, "shares_at_the_fermi_level_percent": {"Ti 3d": 75, "Sc 3d": 19, "C 2p": 2, "In 5p": 1, "the rest": 4}, "states_at_the_fermi_level_per_eV_per_atom_of_its_element": {"Sc 3d": 0.45, "Ti 3d": 0.92, "In 5s": 0.001, "In 5p": 0.018, "C 2p": 0.046}}, "ground_state": {"method": "r²SCAN", "program": "our DFT code", "energy_above_hull_meV_per_atom": 32, "magnetic_order": "antiferromagnetic"}, "notes_on_the_results": {"notes": ["Part of Sc 3d lies far down, among the s bands, which pull its lower mark down to −6.8 eV, so that isn't given as a value.", "Within 1.5 eV of the Fermi level the density of states, per eV and atom and averaged over about 0.1 eV, is highest (1.09) at +1.10 eV. Within 1.5 eV of the Fermi level it is lowest (0.14) at −1.00 eV.", "The remaining notes are on the crystal's structure and ground state.", "Only some starts reach its moments, and DFT often gives such a metal moments that the real one lacks, so this one's may not be real."]}, "run_times": {"this_property": ["Our DFT code, r²SCAN single point with density of states (10 atoms, 256 k-points, 2,048-point k-mesh for the density of states, spin-polarised): 23 s on 16 vCPUs (AMD EPYC)."]}}